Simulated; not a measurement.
{"series": "Zn in Ge", "what_changes": "the dopant's concentration, and with it the shape of its ordered array", "about": "These values are gathered from the members' own records, and the series may have further members that aren't given here. A pair of members is compared in the methods that have both. The methods disagree on it if two put it in opposite orders, each by more than any stated margin, and it's otherwise too close to tell if one is within that margin. Signs are counted likewise. A percentage is null where the mean size is within the margin. Agreement between methods doesn't show that they're right.", "quantities": [{"quantity": "free electrons for each dopant, with holes negative", "methods_and_checks": ["Plane-wave PAW calculations in VASP 6.6.1 (our patched build) of ordered supercells with the undoped lattice, on r²SCAN's structures (with rVV10 in a layered host), with no spin–orbit coupling. Our own script unfolds their bands onto the host's."], "members": [{"member": "0.781% of the Ge sites (3.4×10²⁰ cm⁻³)", "note": "In r²SCAN and TASK the undoped host has a valley further into the gap than the edge that is followed. In r²SCAN, TASK and LAK it mixes so much with the band that its mass is rough.", "r²SCAN": -2.0, "TASK": -2.0, "LAK": -2.0}, {"member": "1.56% of the Ge sites (6.8×10²⁰ cm⁻³)", "note": "In HSE06, r²SCAN, TASK and LAK its effect on the Fermi level is uncertain. In HSE06, r²SCAN and TASK the undoped host has a valley further into the gap than the edge that is followed.", "HSE06": -2.0, "r²SCAN": -2.0, "TASK": -2.0, "LAK": -2.0}, {"member": "3.12% of the Ge sites (1.4×10²¹ cm⁻³)", "note": "In HSE06, r²SCAN and TASK its effect on the Fermi level is uncertain. In HSE06, r²SCAN and TASK the undoped host has a valley further into the gap than the edge that is followed. In HSE06, r²SCAN and TASK it mixes so much with the band that its mass is rough.", "HSE06": -2.0, "r²SCAN": -2.0, "TASK": -2.0, "LAK": -2.0}], "agreement": {"margin": 0.15, "all methods": {"on_each_member's_sign": {"agree": 3, "disagree": 0}, "on_each_pair's_order": {"agree": 0, "disagree": 0, "too_close_to_tell": 3}}, "TASK against r²SCAN": {"on_each_member's_sign": {"agree": 3, "disagree": 0}, "on_each_pair's_order": {"agree": 0, "disagree": 0, "too_close_to_tell": 3}, "mean_difference": 0.0, "mean_absolute_difference_as_percent_of_the_mean_size": 0.0, "mean_absolute_difference_in_changes_between_members_as_percent_of_their_mean_size": null}, "LAK against r²SCAN": {"on_each_member's_sign": {"agree": 3, "disagree": 0}, "on_each_pair's_order": {"agree": 0, "disagree": 0, "too_close_to_tell": 3}, "mean_difference": 0.0, "mean_absolute_difference_as_percent_of_the_mean_size": 0.0, "mean_absolute_difference_in_changes_between_members_as_percent_of_their_mean_size": null}, "HSE06 against r²SCAN": {"on_each_member's_sign": {"agree": 2, "disagree": 0}, "on_each_pair's_order": {"agree": 0, "disagree": 0, "too_close_to_tell": 1}, "mean_difference": 0.0, "mean_absolute_difference_as_percent_of_the_mean_size": 0.0, "mean_absolute_difference_in_changes_between_members_as_percent_of_their_mean_size": null}}}, {"quantity": "the change in the gap between the host's band edges, at the undoped lattice, in eV", "methods_and_checks": ["Plane-wave PAW calculations in VASP 6.6.1 (our patched build) of ordered supercells with the undoped lattice, on r²SCAN's structures (with rVV10 in a layered host), with no spin–orbit coupling. Our own script unfolds their bands onto the host's. None of these functionals has the carriers' dynamical screening, which narrows a real doped crystal's gap, and only the hybrid has part of their exchange. The gap's narrowing by carriers missed our check: for Si in β-Ga₂O₃ and Zn in GaAs, HSE06 gave only about 12% of that inferred from measurements, and the meta-GGAs about 5%. It missed our check on the differences between one host's dopants. The array's shape matters. For 147 dopants in two shapes of cell, scaled to one concentration, r²SCAN's change of gap differed by a median of 0.012 eV (28% of it), and for one in ten by over 0.04 eV, or more than its own size. The edges are the host's own, at Γ and at L, and each is the mean of any states that the dopant splits, at one k-point of the cell. Its own states, a split-off one or another valley may lie further into the gap."], "members": [{"member": "0.781% of the Ge sites (3.4×10²⁰ cm⁻³)", "note": "In r²SCAN and TASK the undoped host has a valley further into the gap than the edge that is followed. In r²SCAN, TASK and LAK it mixes so much with the band that its mass is rough.", "r²SCAN": -0.086, "TASK": -0.097, "LAK": -0.104}, {"member": "1.56% of the Ge sites (6.8×10²⁰ cm⁻³)", "note": "In HSE06, r²SCAN, TASK and LAK its effect on the Fermi level is uncertain. In HSE06, r²SCAN and TASK the undoped host has a valley further into the gap than the edge that is followed.", "HSE06": -0.161, "r²SCAN": -0.11, "TASK": -0.122, "LAK": -0.136}, {"member": "3.12% of the Ge sites (1.4×10²¹ cm⁻³)", "note": "In HSE06, r²SCAN and TASK its effect on the Fermi level is uncertain. In HSE06, r²SCAN and TASK the undoped host has a valley further into the gap than the edge that is followed. In HSE06, r²SCAN and TASK it mixes so much with the band that its mass is rough.", "HSE06": -0.201, "r²SCAN": -0.145, "TASK": -0.162, "LAK": -0.183}], "agreement": {"margin": 0.01, "all methods": {"on_each_member's_sign": {"agree": 3, "disagree": 0}, "on_each_pair's_order": {"agree": 3, "disagree": 0}}, "TASK against r²SCAN": {"on_each_member's_sign": {"agree": 3, "disagree": 0}, "on_each_pair's_order": {"agree": 3, "disagree": 0}, "mean_difference": -0.0133, "mean_absolute_difference_as_percent_of_the_mean_size": 11.7, "mean_absolute_difference_in_changes_between_members_as_percent_of_their_mean_size": 10.2}, "LAK against r²SCAN": {"on_each_member's_sign": {"agree": 3, "disagree": 0}, "on_each_pair's_order": {"agree": 3, "disagree": 0}, "mean_difference": -0.0273, "mean_absolute_difference_as_percent_of_the_mean_size": 24.0, "mean_absolute_difference_in_changes_between_members_as_percent_of_their_mean_size": 33.9}, "HSE06 against r²SCAN": {"on_each_member's_sign": {"agree": 2, "disagree": 0}, "on_each_pair's_order": {"agree": 1, "disagree": 0}, "mean_difference": -0.0535, "mean_absolute_difference_as_percent_of_the_mean_size": 42.0, "mean_absolute_difference_in_changes_between_members_as_percent_of_their_mean_size": 14.3}}}, {"quantity": "the change in the gap once the lattice is free, in eV", "methods_and_checks": ["Plane-wave PAW calculations in VASP 6.6.1 (our patched build) of ordered supercells with the undoped lattice, on r²SCAN's structures (with rVV10 in a layered host), with no spin–orbit coupling. Our own script unfolds their bands onto the host's. None of these functionals has the carriers' dynamical screening, which narrows a real doped crystal's gap, and only the hybrid has part of their exchange. The gap's narrowing by carriers missed our check: for Si in β-Ga₂O₃ and Zn in GaAs, HSE06 gave only about 12% of that inferred from measurements, and the meta-GGAs about 5%. It missed our check on the differences between one host's dopants. The array's shape matters. For 147 dopants in two shapes of cell, scaled to one concentration, r²SCAN's change of gap differed by a median of 0.012 eV (28% of it), and for one in ten by over 0.04 eV, or more than its own size. The edges are the host's own, at Γ and at L, and each is the mean of any states that the dopant splits, at one k-point of the cell. Its own states, a split-off one or another valley may lie further into the gap. To that is added the undoped host's change of gap, in r²SCAN, under the strain that would free the doped cell."], "members": [{"member": "0.781% of the Ge sites (3.4×10²⁰ cm⁻³)", "note": "In r²SCAN and TASK the undoped host has a valley further into the gap than the edge that is followed. In r²SCAN, TASK and LAK it mixes so much with the band that its mass is rough.", "r²SCAN": -0.086, "TASK": -0.096, "LAK": -0.104}, {"member": "1.56% of the Ge sites (6.8×10²⁰ cm⁻³)", "note": "In HSE06, r²SCAN, TASK and LAK its effect on the Fermi level is uncertain. In HSE06, r²SCAN and TASK the undoped host has a valley further into the gap than the edge that is followed.", "HSE06": -0.16, "r²SCAN": -0.109, "TASK": -0.12, "LAK": -0.135}, {"member": "3.12% of the Ge sites (1.4×10²¹ cm⁻³)", "note": "In HSE06, r²SCAN and TASK its effect on the Fermi level is uncertain. In HSE06, r²SCAN and TASK the undoped host has a valley further into the gap than the edge that is followed. In HSE06, r²SCAN and TASK it mixes so much with the band that its mass is rough.", "HSE06": -0.198, "r²SCAN": -0.142, "TASK": -0.159, "LAK": -0.18}], "agreement": {"margin": 0.01, "all methods": {"on_each_member's_sign": {"agree": 3, "disagree": 0}, "on_each_pair's_order": {"agree": 3, "disagree": 0}}, "TASK against r²SCAN": {"on_each_member's_sign": {"agree": 3, "disagree": 0}, "on_each_pair's_order": {"agree": 3, "disagree": 0}, "mean_difference": -0.0127, "mean_absolute_difference_as_percent_of_the_mean_size": 11.3, "mean_absolute_difference_in_changes_between_members_as_percent_of_their_mean_size": 12.5}, "LAK against r²SCAN": {"on_each_member's_sign": {"agree": 3, "disagree": 0}, "on_each_pair's_order": {"agree": 3, "disagree": 0}, "mean_difference": -0.0273, "mean_absolute_difference_as_percent_of_the_mean_size": 24.3, "mean_absolute_difference_in_changes_between_members_as_percent_of_their_mean_size": 35.7}, "HSE06 against r²SCAN": {"on_each_member's_sign": {"agree": 2, "disagree": 0}, "on_each_pair's_order": {"agree": 1, "disagree": 0}, "mean_difference": -0.0535, "mean_absolute_difference_as_percent_of_the_mean_size": 42.6, "mean_absolute_difference_in_changes_between_members_as_percent_of_their_mean_size": 15.2}}}, {"quantity": "the Fermi level's depth into the valence band, in eV", "methods_and_checks": ["Plane-wave PAW calculations in VASP 6.6.1 (our patched build) of ordered supercells with the undoped lattice, on r²SCAN's structures (with rVV10 in a layered host), with no spin–orbit coupling. Our own script unfolds their bands onto the host's. The rise of the absorption edge, or of the Fermi level over the valence edge, missed our check: for 10 donors in oxides and GaN, HSE06's was always above the measured one, by a median of 0.24 eV, or 82%, and the meta-GGAs' by 0.23 to 0.29 eV. It had the right order in 39 of the 41 pairs of one lab's samples that differ by over 0.05 eV. Between two shapes of cell, for 120 donors and acceptors in r²SCAN, the dopant's effect on the Fermi level differed by a median of 0.006 eV (2% of its depth), and for one in ten by over 0.04 eV (9%). Its effect on the mass differed by under 4% of the mass for nine in ten."], "members": [{"member": "0.781% of the Ge sites (3.4×10²⁰ cm⁻³)", "note": "In r²SCAN and TASK the undoped host has a valley further into the gap than the edge that is followed. In r²SCAN, TASK and LAK it mixes so much with the band that its mass is rough.", "TASK": 0.318, "LAK": 0.276}, {"member": "1.56% of the Ge sites (6.8×10²⁰ cm⁻³)", "note": "In HSE06, r²SCAN, TASK and LAK its effect on the Fermi level is uncertain. In HSE06, r²SCAN and TASK the undoped host has a valley further into the gap than the edge that is followed.", "HSE06": 0.455, "TASK": 0.496, "LAK": 0.438}, {"member": "3.12% of the Ge sites (1.4×10²¹ cm⁻³)", "note": "In HSE06, r²SCAN and TASK its effect on the Fermi level is uncertain. In HSE06, r²SCAN and TASK the undoped host has a valley further into the gap than the edge that is followed. In HSE06, r²SCAN and TASK it mixes so much with the band that its mass is rough.", "HSE06": 0.8, "TASK": 0.851}]}, {"quantity": "the holes' optical mass, in free electron masses", "methods_and_checks": ["Plane-wave PAW calculations in VASP 6.6.1 (our patched build) of ordered supercells with the undoped lattice, on r²SCAN's structures (with rVV10 in a layered host), with no spin–orbit coupling. Our own script unfolds their bands onto the host's. The masses missed our check against measured plasma energies: for 10 pairs of host and dopant, HSE06's median error was 32%, and the meta-GGAs' 19 to 34%. In HSE06, Mo in In₂O₃ got no mass, and counts as a miss. P in Ge was within 1%, Sn in In₂O₃ about 10% too light, C in GaAs 45% too heavy, and Nb in SrTiO₃ 65% too light. Two labs' masses for Al in ZnO themselves differ by a factor of 1.8. Between two shapes of cell, for 120 donors and acceptors in r²SCAN, the dopant's effect on the Fermi level differed by a median of 0.006 eV (2% of its depth), and for one in ten by over 0.04 eV (9%). Its effect on the mass differed by under 4% of the mass for nine in ten."], "members": [{"member": "0.781% of the Ge sites (3.4×10²⁰ cm⁻³)", "note": "In r²SCAN and TASK the undoped host has a valley further into the gap than the edge that is followed. In r²SCAN, TASK and LAK it mixes so much with the band that its mass is rough.", "r²SCAN": 0.296, "TASK": 0.278, "LAK": 0.313}, {"member": "1.56% of the Ge sites (6.8×10²⁰ cm⁻³)", "note": "In HSE06, r²SCAN, TASK and LAK its effect on the Fermi level is uncertain. In HSE06, r²SCAN and TASK the undoped host has a valley further into the gap than the edge that is followed.", "HSE06": 0.311, "r²SCAN": 0.315, "TASK": 0.3, "LAK": 0.329}, {"member": "3.12% of the Ge sites (1.4×10²¹ cm⁻³)", "note": "In HSE06, r²SCAN and TASK its effect on the Fermi level is uncertain. In HSE06, r²SCAN and TASK the undoped host has a valley further into the gap than the edge that is followed. In HSE06, r²SCAN and TASK it mixes so much with the band that its mass is rough.", "HSE06": 0.35, "r²SCAN": 0.36, "TASK": 0.337}], "agreement": {"margin": 0.03, "all methods": {"on_each_member's_sign": {"agree": 3, "disagree": 0}, "on_each_pair's_order": {"agree": 2, "disagree": 0, "too_close_to_tell": 1}}, "TASK against r²SCAN": {"on_each_member's_sign": {"agree": 3, "disagree": 0}, "on_each_pair's_order": {"agree": 2, "disagree": 0, "too_close_to_tell": 1}, "mean_difference": -0.0187, "mean_absolute_difference_as_percent_of_the_mean_size": 5.8, "mean_absolute_difference_in_changes_between_members_as_percent_of_their_mean_size": 12.5}, "LAK against r²SCAN": {"on_each_member's_sign": {"agree": 2, "disagree": 0}, "on_each_pair's_order": {"agree": 0, "disagree": 0, "too_close_to_tell": 1}, "mean_difference": 0.0155, "mean_absolute_difference_as_percent_of_the_mean_size": 5.1, "mean_absolute_difference_in_changes_between_members_as_percent_of_their_mean_size": null}, "HSE06 against r²SCAN": {"on_each_member's_sign": {"agree": 2, "disagree": 0}, "on_each_pair's_order": {"agree": 1, "disagree": 0}, "mean_difference": -0.007, "mean_absolute_difference_as_percent_of_the_mean_size": 2.1, "mean_absolute_difference_in_changes_between_members_as_percent_of_their_mean_size": 13.3}}}, {"quantity": "the holes' optical mass over that of the undoped host's rigid bands with as many, less one, in %", "methods_and_checks": ["Plane-wave PAW calculations in VASP 6.6.1 (our patched build) of ordered supercells with the undoped lattice, on r²SCAN's structures (with rVV10 in a layered host), with no spin–orbit coupling. Our own script unfolds their bands onto the host's. Between two shapes of cell, for 120 donors and acceptors in r²SCAN, the dopant's effect on the Fermi level differed by a median of 0.006 eV (2% of its depth), and for one in ten by over 0.04 eV (9%). Its effect on the mass differed by under 4% of the mass for nine in ten."], "members": [{"member": "0.781% of the Ge sites (3.4×10²⁰ cm⁻³)", "note": "In r²SCAN and TASK the undoped host has a valley further into the gap than the edge that is followed. In r²SCAN, TASK and LAK it mixes so much with the band that its mass is rough.", "r²SCAN": 5.0, "TASK": 6.0, "LAK": 8.0}, {"member": "1.56% of the Ge sites (6.8×10²⁰ cm⁻³)", "note": "In HSE06, r²SCAN, TASK and LAK its effect on the Fermi level is uncertain. In HSE06, r²SCAN and TASK the undoped host has a valley further into the gap than the edge that is followed.", "HSE06": -1.0, "r²SCAN": 1.0, "TASK": 2.0, "LAK": 2.0}, {"member": "3.12% of the Ge sites (1.4×10²¹ cm⁻³)", "note": "In HSE06, r²SCAN and TASK its effect on the Fermi level is uncertain. In HSE06, r²SCAN and TASK the undoped host has a valley further into the gap than the edge that is followed. In HSE06, r²SCAN and TASK it mixes so much with the band that its mass is rough.", "HSE06": -1.0, "r²SCAN": 1.0, "TASK": 0.0}], "agreement": {"margin": 8.0, "all methods": {"on_each_member's_sign": {"agree": 0, "disagree": 0, "too_close_to_tell": 3}, "on_each_pair's_order": {"agree": 0, "disagree": 0, "too_close_to_tell": 3}}, "TASK against r²SCAN": {"on_each_member's_sign": {"agree": 0, "disagree": 0, "too_close_to_tell": 3}, "on_each_pair's_order": {"agree": 0, "disagree": 0, "too_close_to_tell": 3}, "mean_difference": 0.333, "mean_absolute_difference_as_percent_of_the_mean_size": null, "mean_absolute_difference_in_changes_between_members_as_percent_of_their_mean_size": null}, "LAK against r²SCAN": {"on_each_member's_sign": {"agree": 0, "disagree": 0, "too_close_to_tell": 2}, "on_each_pair's_order": {"agree": 0, "disagree": 0, "too_close_to_tell": 1}, "mean_difference": 2.0, "mean_absolute_difference_as_percent_of_the_mean_size": null, "mean_absolute_difference_in_changes_between_members_as_percent_of_their_mean_size": null}, "HSE06 against r²SCAN": {"on_each_member's_sign": {"agree": 0, "disagree": 0, "too_close_to_tell": 2}, "on_each_pair's_order": {"agree": 0, "disagree": 0, "too_close_to_tell": 1}, "mean_difference": -2.0, "mean_absolute_difference_as_percent_of_the_mean_size": null, "mean_absolute_difference_in_changes_between_members_as_percent_of_their_mean_size": null}}}, {"quantity": "the lattice's mean linear strain over the dopants' density, in Å³", "methods_and_checks": ["r²SCAN in VASP 6.6.1 (our patched build): the stress of an ordered supercell, relaxed at the undoped lattice, over the host's stiffness. Against measured lattices, for 17 dopants in Si, Ge, diamond, GaAs, GaSb and two oxides, the median error in the strain over the dopants' density was 0.25 Å³, or 9%, with every sign right, which passed our check. In those oxides, Nb's in SrTiO₃ was 1% too large, and Sn's in In₂O₃ 37% too small. It has no layered host."], "members": [{"member": "0.781% of the Ge sites (3.4×10²⁰ cm⁻³)", "note": "In r²SCAN and TASK the undoped host has a valley further into the gap than the edge that is followed. In r²SCAN, TASK and LAK it mixes so much with the band that its mass is rough.", "r²SCAN": -0.16}, {"member": "1.56% of the Ge sites (6.8×10²⁰ cm⁻³)", "note": "In HSE06, r²SCAN, TASK and LAK its effect on the Fermi level is uncertain. In HSE06, r²SCAN and TASK the undoped host has a valley further into the gap than the edge that is followed.", "r²SCAN": -0.15}, {"member": "3.12% of the Ge sites (1.4×10²¹ cm⁻³)", "note": "In HSE06, r²SCAN and TASK its effect on the Fermi level is uncertain. In HSE06, r²SCAN and TASK the undoped host has a valley further into the gap than the edge that is followed. In HSE06, r²SCAN and TASK it mixes so much with the band that its mass is rough.", "r²SCAN": -0.23}]}]}